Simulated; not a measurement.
{"formula": "CrXeF6", "space_group": "P2_1/c", "property": "magnetic ground state among collinear orders", "method": {"name": "r²SCAN+U+rVV10 (U = 1 eV on Cr)", "program": "dft", "known_error": "On oxides and halides with a U in our tests, it told rightly whether a magnet has a net moment or is an antiferromagnet in 158 of 184, missed measured ordered moments by 0.3 μB on average, and gave an order to 10 of 11 that really have none. Its competing phases and elements may have used one too. Put on one zero, their energies agreed within 0.13 meV per atom in nine of ten, but about one magnetic run in fifty ended in another state."}, "notes": ["The moments are spins alone, and a site's is that within a sphere whose radius is about 0.4 of its atom's shortest bond.", "The values with spin–orbit coupling rest on a further run, with no atom moved and the spins started along c. All the others leave it out.", "In our tests on five chlorides and bromides, the gap in r²SCAN with a U was up to 1.5 eV too narrow. We have tested no fluoride, whose gap may be several eV too narrow."], "caution": "Some of these results are doubtful; see the notes after them.", "values": {"magnetic_order": "antiferromagnetic", "kind_of_order_is_decided_in_this_method": true, "net_moment_μB_per_formula_unit": 0.0, "site_moments_μB": {"Cr": [1.56, -1.56]}, "with_spin_orbit": {"sizes_of_spin_moments_μB": {"Cr": 1.56}}, "without_it_on_the_same_k_points": {"sizes_of_spin_moments_μB": {"Cr": 1.56}}, "list_of_orders": [{"order": "spins opposed in all of the Cr–Cr pairs at 3.60 Å, all at 6.13 Å and none at 6.20 Å", "energy_meV_per_magnetic_atom": -2.0}, {"order": "spins opposed in all of the Cr–Cr pairs at 3.60 Å, none at 6.13 Å and all at 6.20 Å", "energy_meV_per_magnetic_atom": -2.0}, {"order": "the ground state's order (spins opposed in all of the Cr–Cr pairs at 3.60 Å, all at 6.13 Å and all at 6.20 Å)", "energy_meV_per_magnetic_atom": -1.9}, {"order": "spins opposed in all of the Cr–Cr pairs at 3.60 Å, none at 6.13 Å and none at 6.20 Å", "energy_meV_per_magnetic_atom": -1.9}, {"order": "parallel spins", "energy_meV_per_magnetic_atom": 0}]}, "structure": {"cell": {"a": 7.339, "b": 7.192, "c": 12.325, "beta": 126.73}, "sites": [["Cr", "4e", 0.0119, 0.0942, 0.259], ["Xe", "4e", 0.3801, 0.6544, 0.6126], ["F", "4e", 0.0316, 0.1524, 0.8104], ["F", "4e", 0.1037, 0.1553, 0.1602], ["F", "4e", 0.1593, 0.549, 0.1887], ["F", "4e", 0.2715, 0.0475, 0.4087], ["F", "4e", 0.2953, 0.6488, 0.4147], ["F", "4e", 0.4744, 0.6508, 0.7973]], "relaxed_in": "r²SCAN+U+rVV10 (U = 1 eV on Cr)", "starting_structure": "a measured one from the Crystallography Open Database"}, "ground_state": {"method": "r²SCAN+U+rVV10", "program": "dft", "energy_above_hull_meV_per_atom": 4}, "notes_on_the_results": {"notes": ["By their coarse meshes of k-points, the list's energies can be several meV off.", "Its volume ends 5% smaller than in the measured structure from which it began. The calculation leaves out thermal and zero-point expansion.", "Spins are opposed in all of the Cr–Cr pairs at 3.60 Å. The spins form (010) layers 1.4 to 2.2 Å apart, two up and two down. The pairs that F bridges at over 140° are Cr–F–Cr at 3.60 Å (141°), all opposed.", "This is the lowest state found from 14 collinear starts. The list's distances and energies, per Cr, are from rougher runs with fewer k-points, on the structure relaxed from parallel spins. With the two compared states relaxed and with the full k-points, this state lies 2.1 meV per Cr below parallel spins. The list leaves out further states, from −1.0 up.", "The electrons with a U may settle in several states, and this is the lowest that a search found in this cell."]}}